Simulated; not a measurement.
{"formula": "SbOF", "space_group": "Pnma", "property": "point defect", "of": {"defect": "F on O's site"}, "method": {"name": "r²SCAN+rVV10 supercell at one k-point, searched from several starting structures in PBEsol, relaxed in VASP, given its energies by single points in our DFT code, corrected for its size, and set against HSE06's band edges", "program": "VASP 6.6.1 for the supercells' structures, with our DFT code for their energies, our DFT code for the band edges and the permittivity, and pydefect 0.10.1 for the correction", "known_error": "This sort of defect wasn't checked systematically, but donors' levels deeper than 0.1 eV were 0.4 eV from measured ones on average, and anion vacancies' 0.6 eV; formation energies were 0.5 eV off for Schottky and Frenkel pairs, nearly all in halides, and a like calculation of neutral oxygen vacancies was 0.8 eV off. All those tests but the oxygen vacancies' had VASP's energies for the supercells, and not our DFT code's. The cells weren't relaxed again in our DFT code, which would usually change the energies only slightly. A capture's relaxation and emission peak are more sensitive to that."}, "notes": ["Charges from +1 to −1 were calculated, in a supercell of 48 atoms whose images lie 9.8 Å apart. There, at one mean-value k-point, away from Γ, VASP relaxed ten defect structures with PBEsol, and then, with r²SCAN+rVV10, the best at each charge that the defect held. A relaxation stops, often at its first step in the second functional, once it is predicted to gain under 4 meV more in the first or 8 meV in the second, and that gain is counted. One that runs out of steps may have up to 50 meV left. The size correction (after Kumagai and Oba) uses a static permittivity of 7 to 44 by axis.", "The remaining notes are on the crystal's structure and ground state.", "The gap in r²SCAN+rVV10 is typically 20 to 30% too narrow, by our tests."], "caution": "Some of these results are doubtful; see the notes after them.", "values": {"host_band_gap_eV": 4.18, "stable_charges": [1, 0, -1], "transition_levels": [{"charges": "+1/0", "above_valence_band_eV": 2.79, "below_conduction_band_eV": 1.4}, {"charges": "0/-1", "above_valence_band_eV": 2.94, "below_conduction_band_eV": 1.25}], "formation_energy_with_fermi_level_at_valence_band_top_eV": {"+1": -1.46, "0": 1.33, "-1": 4.27}, "formation_energy_with_fermi_level_in_mid_gap_eV": 0.64, "growth_for_these_energies": {"favours_the_defect": "most", "chemical_potentials_from_elements_at_0_K_eV": {"F": -3.37, "O": -2.46}, "in_equilibrium_with": ["elemental Sb", "solid Sb₃O₂F₅ from the Materials Project"]}, "opposite_growth": {"chemical_potentials_from_elements_at_0_K_eV": {"F": -3.17, "O": -2.05}, "in_equilibrium_with": ["solid SbO₂ from the Materials Project"], "adds_to_formation_energy_eV": 0.2}, "unpaired_electrons": {"+1": 0, "0": 1, "-1": 0}, "capture_of_a_carrier": {"charge_before": 0, "captures": "hole", "zero_phonon_line_eV": 2.79, "relaxation_energy_eV": 1.62, "mean_phonon_energy_meV": null, "huang_rhys_factor": null, "classical_barrier_to_nonradiative_capture_eV": null, "emission_peak_if_radiative_eV": 1.16, "emission_width_at_300_K_eV": 0.73}}, "structure": {"cell": {"a": 8.861, "b": 4.074, "c": 5.36}, "sites": [["Sb", "4c", 0.0718, 0.25, 0.2188], ["O", "4c", 0.4426, 0.25, 0.5891], ["F", "4c", 0.2666, 0.25, 0.0428]], "relaxed_in": "r²SCAN+rVV10", "starting_structure": "a measured one from the Crystallography Open Database"}, "ground_state": {"method": "r²SCAN+rVV10", "program": "our DFT code", "energy_above_hull_meV_per_atom": 0, "magnetic_order": "none"}, "notes_on_the_results": {"notes": ["Aligned by the mean electrostatic potential, HSE06's valence-band top lies 0.38 eV below r²SCAN+rVV10's, and its conduction-band bottom 0.31 eV above r²SCAN+rVV10's, whose gap is 3.50 eV with the supercell's settings. These values leave out spin–orbit coupling, which narrows the ground state's gap by 0.03 eV. Unless it is said below, a deep level stays put while those edges move, so its depth changes by that edge's shift.", "The formation energies and levels are from single points in our DFT code with r²SCAN+rVV10, at the same k-point, on the structures that VASP relaxed: the perfect cell's and the defect's at charges of +1, 0 and −1. The elements' energies are our DFT code's too, as the chemical potentials are. The structures, the spins, the orbitals that decide which states count and the relaxation that follows a capture are VASP's. So are r²SCAN's own gap and band edges above, and the energy by which the perfect crystal traps a carrier, which therefore compares only roughly with the energies here.", "At a charge of +1, it has 3 Sb at 2.14 to 2.35 Å and 2 O at 2.43 Å, where O had 3 Sb at 2.01 to 2.16 Å and 2 O at 2.47 Å. At a charge of 0, with one unpaired electron and 58% of the atoms' spin on one Sb, it has 2 Sb at 2.23 Å, 3 F at 2.57 to 2.61 Å and 2 O at 2.70 Å, where O had 3 Sb at 2.01 to 2.16 Å, 2 O at 2.47 Å and 2 F at 2.77 Å (of which 1 Sb is now 2.89 Å away), and lies 0.8 Å off the site, and one F atom has moved 1.6 Å towards the defect's site. At a charge of −1, it has 2 Sb at 2.23 Å and 3 F at 2.50 to 2.53 Å, where O had 3 Sb at 2.01 to 2.16 Å (of which 1 Sb is now 3.04 Å away), and lies 0.8 Å off the site, and one F atom has moved 1.7 Å towards the defect's site.", "At a charge of 0 the defect can capture a hole from the valence-band top, which frees 2.79 eV. The atoms then rearrange, by 11.1 amu^½ Å in mass-weighted distance, and give 1.62 eV to phonons, so the emission peaks at 1.16 eV. Of that relaxation, 0.37 eV is the correction for the cell's size, mostly for the ions' polarisation beyond it. The motion and its forces are only those within the cell. An atom moves by 1.5 Å or more, so that distance is too long if a like site lies nearer. By the forces that set off that motion, the phonons' mean energy is 33 meV, and so the Huang–Rhys factor is 49. That makes the band 0.54 eV wide at half its height in the cold, and 0.73 eV at 300 K. The two states' parabolas cross 0.21 eV up, which is the classical barrier to capture without light. Any error in HSE06's gap passes into these energies. One pair of parabolas doesn't describe so long a move, so the phonons' energy, the Huang–Rhys factor and the barrier can't be trusted. The hole is taken from its band's edge, though by this method it first traps itself in this crystal, by perhaps 0.21 eV, which would lower the zero-phonon line by as much. In our tests in GaN, this method's emission peaks were 0.15 to 0.9 eV too low.", "At a charge of −1 at least one starting structure didn't settle, or rearranged the whole cell, and is left out.", "F₂ and O₂ are taken as no richer than at 1000 K and 1 bar, and all else is at 0 K. With the Fermi level less than 1.46 eV above the valence-band top its energy is below zero, so it would form until it had pushed the Fermi level back.", "The charge 0 is stable by only 0.08 eV, which is within this method's error, so it may not be stable at all. Only the nearest neighbours are listed, so longer bonds may be left out. HSE06 often makes so wide a gap too narrow, by a few tenths of an eV or, in the widest, by over 2 eV, so levels may lie further from one edge or both than is given, and one just inside the true gap may be missed. The edges' error also passes into the formation energies of charged states, and of those with a shallow or localised carrier."]}, "run_times": {"this_property": ["Our DFT code, r²SCAN single point, 2 runs (12 atoms): 7 s (48 k-points) and 9 s (180 k-points) on 4 vCPUs (AMD EPYC).", "Our DFT code, r²SCAN single point with band energies, 4 runs (12 atoms): from 9 s (48 k-points, bands at 6 k-points) to 19 s (48 k-points, bands at 84 k-points) on 4 vCPUs (AMD EPYC), summing to 52 s.", "Our DFT code, HSE06 single point with band energies (12 atoms, 32 k-points, bands at 3 k-points): 36 s on 16 vCPUs (AMD EPYC).", "Our DFT code, r²SCAN DFPT Γ-point phonons, permittivity and Born charges with their ground state (12 atoms, 48 k-points, further k-points of its own for the field's response): 24 s on 16 vCPUs (AMD EPYC).", "pydefect, finite-size charge corrections, 11 runs: 2 to 3 s each on 4 vCPUs, summing to 25 s.", "Our DFT code, r²SCAN+rVV10 single point, 4 runs (48 atoms, 1 k-point): from 11 s to 34 s (spin-polarised) on 4 vCPUs (Intel Xeon), summing to 74 s.", "Our DFT code, r²SCAN+rVV10 single point with band energies (12 atoms, 108 k-points, bands at 4 k-points): 8 s on 4 vCPUs (Intel Xeon).", "Its runs, timed or not, include those on the perfect crystal, and any on an element, but not those behind its hull of competing phases."]}}